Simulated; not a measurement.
{"formula": "Sr5(PO4)3Br", "space_group": "P6_3/m", "property": "orbital make-up of the electronic states", "method": {"name": "r²SCAN, with Löwdin's projections of the states", "program": "our DFT code", "known_error": "In our tests on 61 crystals, our DFT code and VASP agreed within 0.05 eV on a centre and 1 point on a share nine times in ten, but another choice of orbitals often changes a share by 10 to 60% of itself, and typically moves a centre by 0.1 eV, or by 0.3 for an early metal's d and 0.7 for a metal's p."}, "notes": ["Our DFT code projects the states on free atoms' orbitals, made orthogonal by Löwdin's method, and our own script averages over energy, so counts and shares are approximate.", "A shell's centre is the mean energy of the middle 80% of its filled states, over all its element's atoms, and its marks are the means around their 10% and 90% points. Its count includes its share of the bonds, so a formally empty shell has one too.", "What a shell has below the lowest energy that is counted, as in the 2s bands of N, O and F, is left out, so its count can be short.", "Energies are from the valence-band top, and states are counted down to −12 eV. A shell may have gaps between its marks, so its centre is a mean and needn't be a level. Weight in a distant band can pull a mark far out, and the centre too.", "The shares of the highest filled and the lowest empty state are means over any states that are degenerate with them. Those within 0.3 eV can differ, since a flatter band nearby can outweigh that state.", "The empty d shell of Sr is projected on for the shares, and not for the counts.", "The d shell of Sr is wide enough to take in part of the neighbours' states, so its weight in the filled states can be too high.", "These states are calculated without spin–orbit coupling, which would split Br 4p.", "The remaining notes are on the crystal's structure and ground state.", "The gap in r²SCAN is typically 20 to 30% too narrow, by our tests."], "caution": "Some of these results are doubtful; see the notes after them.", "structure": {"cell": {"a": 9.993, "c": 7.205}, "sites": [["Sr", "4f", "1/3", "2/3", 0.0019], ["Sr", "6h", 0.0066, 0.2633, 0.25], ["P", "6h", 0.4098, 0.3724, 0.25], ["O", "6h", 0.1394, 0.6564, 0.25], ["O", "6h", 0.5354, 0.1244, 0.25], ["O", "12i", 0.0909, 0.3595, 0.5762], ["Br", "2b", 0, 0, 0]], "relaxed_in": "r²SCAN", "starting_structure": "a measured one from the Crystallography Open Database"}, "values": {"filled_shells": {"P 3p": {"electrons_per_atom": 1.0, "centre_eV": -4.64, "lower_mark_eV": -5.0, "upper_mark_eV": -3.1}, "O 2p": {"electrons_per_atom": 5.1, "centre_eV": -2.33, "lower_mark_eV": -5.3, "upper_mark_eV": -0.4}, "Br 4p": {"electrons_per_atom": 5.7, "centre_eV": -1.44, "lower_mark_eV": -2.6, "upper_mark_eV": -0.3}}, "shares_within_0.3_eV_of_the_valence_band_top_percent": {"O 2p": 84, "Br 4p": 12, "Sr 4d": 2, "the rest": 1}, "shares_within_0.3_eV_of_the_conduction_band_bottom_percent": {"Sr 4d": 11, "O 2p": 2, "P 3p": 1, "the rest": 85}, "shares_of_the_highest_filled_state_percent": {"O 2p": 82, "Br 4p": 16, "Sr 4d": 2, "the rest": 1}, "shares_of_the_lowest_empty_state_percent": {"Sr 4d": 9, "O 2p": 1, "P 3p": 1, "the rest": 89}}, "ground_state": {"method": "r²SCAN", "program": "our DFT code", "energy_above_hull_meV_per_atom": 0, "magnetic_order": "none"}, "notes_on_the_results": {"notes": ["The rest of the states lies in shells that aren't named, such as most elements' outer s, or in no orbital, as between the atoms. At the conduction-band bottom it is so large that the named shells are a poor description. Most metals' empty p shells aren't projected on, so their neighbours' counts and shares take in part of that weight."]}, "run_times": {"this_property": ["Our DFT code, r²SCAN single point with density of states, 2 runs (42 atoms, 36 k-points, 392-point k-mesh for the density of states): 53 to 58 s each on 16 vCPUs (AMD EPYC).", "Of these, the runs added for the analysis of the shells (methods run: r²SCAN) used 14 vCPU-minutes.", "Of these, the runs added for the analysis of the band edges (methods run: r²SCAN) used 15 vCPU-minutes.", "A calculation may also rest on runs that weren't added for it."]}}